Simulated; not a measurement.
{"formula": "Rb2Hg3Br8", "space_group": "C2/m", "property": "band gap", "method": {"name": "HSE06, without phonons or spin–orbit coupling, but for the values that name the coupling", "program": "dft", "known_error": "In our tests on 150 semiconductors to which it gave 1 to 4 eV, HSE06 missed the measured gap by 0.3 eV on average, and was up to about 1 eV too narrow in ionic ones."}, "notes": ["The change that spin–orbit coupling makes to the gap is from HSE06 made self-consistent with it.", "Coordinates of k are in the reciprocal axes of the conventional cell."], "caution": "The crystal's structure or ground state is in some doubt; see the notes after the results.", "values": {"band_gap_eV": 3.48, "gap_type": "indirect", "valence_top_at": "zone-boundary point k = (0, 0, 0.5)", "conduction_bottom_at": "Γ", "least_direct_gap_eV": 3.67, "least_direct_gap_at": "Γ", "band_gap_with_spin_orbit_eV": 3.45, "least_direct_gap_with_spin_orbit_eV": 3.53}, "structure": {"cell": {"a": 15.459, "b": 10.814, "c": 5.91, "beta": 107.62}, "sites": [["Rb", "4i", 0.2684, 0, 1.0068], ["Hg", "2a", 0, 0, 0], ["Hg", "4h", 0, 0.3106, 0.5], ["Br", "4i", 0.1213, 0, 0.3845], ["Br", "4i", 0.3949, 0, 0.6124], ["Br", "8j", 0.1077, 0.2339, 0.8902]], "relaxed_in": "r²SCAN+rVV10", "starting_structure": "a calculated one from the Open Quantum Materials Database"}, "ground_state": {"method": "r²SCAN+rVV10", "program": "dft", "energy_above_hull_meV_per_atom": 41, "band_gap_eV": 2.73, "band_gap_with_spin_orbit_eV": 2.7, "magnetic_order": "none"}, "notes_on_the_results": {"notes": ["The remaining notes are on the crystal's structure and ground state.", "The crystal's relaxation moved far from the starting structure."]}, "run_times": {"this_property": ["HSE06 single point with band energies (13 atoms, 30 k-points, bands at 5 k-points): 19 s on 32 vCPUs (AMD EPYC).", "HSE06 single point with band energies (13 atoms, 9 k-points, bands at 1 k-point): 8 s on 16 vCPUs (AMD EPYC).", "HSE06+SOC single point with band energies (13 atoms, 9 k-points, bands at 1 k-point): 24 s on 32 vCPUs (AMD EPYC).", "Together these used 25 vCPU-minutes."]}}